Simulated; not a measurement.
{"material": "β-Al₀.₅In₀.₅GaO₃/β-In₀.₅Ga₁.₅O₃ on β-In₀.₅Ga₁.₅O₃(001)", "family": "junctions of β-Ga₂O₃'s alloys", "design": {"substrate": "beta-In0.5Ga1.5O3", "face": "001", "first": "beta-Al0.5In0.5GaO3", "second": "beta-In0.5Ga1.5O3"}, "junction": "β-Al₀.₅In₀.₅GaO₃/β-In₀.₅Ga₁.₅O₃ on β-In₀.₅Ga₁.₅O₃(001)", "structure": "β-gallia", "substrate": "β-In₀.₅Ga₁.₅O₃", "face": "(001)", "method": {"program": "dft", "version": "0.2.0 for most permittivities and relaxations of superlattices", "settings": "PAW at 520 eV. Each layer is relaxed in r²SCAN as a strained bulk crystal. Its band edges are those of a dielectric-dependent hybrid, which is PBE0 with its share of exact exchange set once to the inverse of the layer's electronic permittivity in r²SCAN. r²SCAN adds the shifts from a finer k-mesh and from spin–orbit coupling. The potentials at the atoms of an r²SCAN superlattice line up the two layers, whose middles are held while the interfaces relax, and the barriers are the mean of its two interfaces'."}, "check_against_measurements": {"summary": "The barrier for electrons was compared with 10 measured junctions of β-(Al,Ga)₂O₃ on β-Ga₂O₃ (Bhuiyan et al., 2020, 2021 and 2023; Wakabayashi et al., 2018), each a valence offset from photoemission plus measured gaps, with up to 52% Al, which was rounded to eighths. Its mean error was 0.07 eV in a value and 0.12 eV in a change between two junctions, but nine of the ten come from one laboratory and are uncertain by 0.15 to 0.2 eV, and four are on (100), which isn't offered here since its calculated value depends by up to 0.2 eV on where the alloy's cell is cut. The barrier for holes, on which the type of alignment rests, failed its check, and the face's effect, alloys with In or more Al, other substrates and the gaps are unchecked.", "properties": {"barrier for electrons": {"bar": "met", "least_change_taken_as_resolved": "0.2 eV"}}, "failed": {"barrier for holes": "an error in a change of 0.133 eV, against a bar of 0.06 and 0.125 for predicting no change"}}, "warnings": "An alloy is one small ordered cell, the interfaces are undoped, and the atoms don't vibrate. Whether a layer could be grown, or would relax its strain, separate or take another structure, is untested.", "definitions": "The barrier for electrons is the second layer's conduction edge less the first's, and that for holes is the first's valence edge less the second's. Of the four methods, the last is the result, and the only one that the check against measurements speaks of. The substrate only sets the lattice in the plane. Strain is positive under tension, against a lattice that in an alloy is interpolated linearly between calculated ones.", "barriers_from_the_first_layer_into_the_second_eV": {"r²SCAN": {"electrons": -0.259, "holes": 0.216}, "HSE06": {"electrons": -0.222, "holes": 0.221}, "dielectric-dependent hybrid": {"electrons": -0.273, "holes": 0.128}, "that hybrid with spin–orbit coupling": {"electrons": -0.273, "holes": 0.128}}, "calculated_alignment": "staggered (type II)", "layers": [{"material": "β-Al₀.₅In₀.₅GaO₃", "is_an_ordered_model_of_an_alloy": true, "strains_along_the_cell_vectors_in_the_plane_percent": [0.9, 1.06], "principal_strains_in_the_plane_percent": [0.9, 1.06], "strain_along_the_growth_percent": -0.2, "mean_bonds_A": {"In–O": 2.153, "Al–O": 1.986, "Ga–O in tetrahedra": 1.856}, "electronic_permittivity_r2scan": 3.65, "share_of_exact_exchange": 0.274, "orbitals_of_the_edges_r2scan": {"valence": {"O 2p": 0.986, "Ga 3d": 0.009}, "conduction": {"O 2s": 0.276, "O 2p": 0.082, "In 5s": 0.232, "In 5p": 0.01, "Al 3s": 0.078, "Ga 4s": 0.313, "Ga 4p": 0.005}}, "gap_eV": {"r²SCAN": 2.527, "HSE06": 3.595, "dielectric-dependent hybrid": 4.547, "that hybrid with spin–orbit coupling": 4.549}, "structure_before_relaxing_A": {"symbols": ["O", "O", "O", "O", "O", "O", "O", "O", "O", "O", "O", "O", "In", "Al", "In", "Al", "Ga", "Ga", "Ga", "Ga"], "cell": [[12.618, 0.0, 0.0], [0.0, 3.133, 0.0], [-1.301869, 0.0, 5.685626]], "positions": [[1.938764, 0.0, 0.625419], [8.247764, 1.5665, 0.625419], [5.923948, 0.0, 1.461206], [12.232948, 1.5665, 1.461206], [9.866169, 0.0, 2.484619], [3.557169, 1.5665, 2.484619], [1.449962, 0.0, 3.201007], [7.758962, 1.5665, 3.201007], [5.392183, 0.0, 4.22442], [-0.916817, 1.5665, 4.22442], [9.377367, 0.0, 5.060207], [3.068367, 1.5665, 5.060207], [7.919093, 0.0, 1.785287], [1.610093, 1.5665, 1.785287], [3.397038, 0.0, 3.900339], [9.706038, 1.5665, 3.900339], [11.215497, 0.0, 1.165553], [4.906497, 1.5665, 1.165553], [0.100634, 0.0, 4.520073], [6.409634, 1.5665, 4.520073]]}, "structure_after_relaxing_A": {"symbols": ["O", "O", "O", "O", "O", "O", "O", "O", "O", "O", "O", "O", "In", "Al", "In", "Al", "Ga", "Ga", "Ga", "Ga"], "cell": [[12.618, 0.0, 0.0], [0.0, 3.133, 0.0], [-1.322497, 0.0, 5.707799]], "positions": [[1.742535, -0.0, 0.606619], [8.310166, 1.5665, 0.570513], [5.786159, -0.0, 1.473125], [12.251073, 1.5665, 1.455554], [10.013719, -0.0, 2.60693], [3.362652, 1.5665, 2.295277], [1.281784, 0.0, 3.100869], [7.932851, 1.5665, 3.412522], [5.509344, 0.0, 4.234673], [-0.95557, 1.5665, 4.252244], [9.552968, 0.0, 5.101179], [2.985337, 1.5665, 5.137285], [7.938796, -0.0, 1.8866], [1.466924, 1.5665, 1.700008], [3.356708, 0.0, 3.821198], [9.828579, 1.5665, 4.007791], [11.2857, 0.0, 1.208051], [4.836233, 1.5665, 1.153639], [0.009803, 0.0, 4.499747], [6.45927, 1.5665, 4.55416]]}}, {"material": "β-In₀.₅Ga₁.₅O₃", "is_an_ordered_model_of_an_alloy": true, "strains_along_the_cell_vectors_in_the_plane_percent": [0.0, 0.0], "principal_strains_in_the_plane_percent": [-0.0, -0.0], "strain_along_the_growth_percent": 0.23, "mean_bonds_A": {"In–O": 2.15, "Ga–O": 2.029, "Ga–O in tetrahedra": 1.851}, "electronic_permittivity_r2scan": 3.85, "share_of_exact_exchange": 0.26, "orbitals_of_the_edges_r2scan": {"valence": {"O 2p": 0.986, "Ga 3d": 0.011}, "conduction": {"O 2s": 0.296, "O 2p": 0.023, "In 5s": 0.194, "Ga 4s": 0.473, "Ga 4p": 0.011}}, "gap_eV": {"r²SCAN": 2.483, "HSE06": 3.593, "dielectric-dependent hybrid": 4.402, "that hybrid with spin–orbit coupling": 4.404}, "structure_before_relaxing_A": {"symbols": ["O", "O", "O", "O", "O", "O", "O", "O", "O", "O", "O", "O", "In", "Ga", "In", "Ga", "Ga", "Ga", "Ga", "Ga"], "cell": [[12.618, 0.0, 0.0], [0.0, 3.133, 0.0], [-1.314062, 0.0, 5.766163]], "positions": [[1.937423, 0.0, 0.634278], [8.246423, 1.5665, 0.634278], [5.920814, 0.0, 1.481904], [12.229814, 1.5665, 1.481904], [9.860841, 0.0, 2.519813], [3.551841, 1.5665, 2.519813], [1.443097, 0.0, 3.24635], [7.752097, 1.5665, 3.24635], [5.383124, 0.0, 4.284259], [-0.925876, 1.5665, 4.284259], [9.366514, 0.0, 5.131885], [3.057514, 1.5665, 5.131885], [7.915264, 0.0, 1.810575], [1.606264, 1.5665, 1.810575], [3.388673, 0.0, 3.955588], [9.697673, 1.5665, 3.955588], [11.212997, 0.0, 1.182063], [4.903997, 1.5665, 1.182063], [0.09094, 0.0, 4.5841], [6.39994, 1.5665, 4.5841]]}, "structure_after_relaxing_A": {"symbols": ["O", "O", "O", "O", "O", "O", "O", "O", "O", "O", "O", "O", "In", "Ga", "In", "Ga", "Ga", "Ga", "Ga", "Ga"], "cell": [[12.618, 0.0, 0.0], [0.0, 3.133, 0.0], [-1.318076, 0.0, 5.779317]], "positions": [[1.802547, 0.0, 0.587961], [8.313802, 1.5665, 0.564808], [5.789224, 0.0, 1.472639], [12.201341, 1.5665, 1.461822], [9.989844, 0.0, 2.61009], [3.438761, 1.5665, 2.374961], [1.310081, -0.0, 3.169227], [7.861164, 1.5665, 3.404355], [5.5107, 0.0, 4.306678], [-0.901416, 1.5665, 4.317494], [9.497378, 0.0, 5.191356], [2.986123, 1.5665, 5.214509], [7.916397, 0.0, 1.885526], [1.490235, 1.5665, 1.733614], [3.383527, 0.0, 3.893791], [9.80969, 1.5665, 4.045702], [11.250658, 0.0, 1.216442], [4.843946, 1.5665, 1.159934], [0.049266, 0.0, 4.562875], [6.455978, 1.5665, 4.619383]]}}], "superlattice": {"thicknesses_A": {"β-Al₀.₅In₀.₅GaO₃": 14.3, "β-In₀.₅Ga₁.₅O₃": 14.4}, "atoms_held": [1, 4, 7, 10, 13, 16, 19, 21, 23, 25, 26, 28, 31, 34, 37, 39, 41, 44, 46, 48, 51, 53, 54, 56, 58, 60, 63, 66, 69, 72, 75, 78, 80, 82, 85, 88, 91, 93, 95, 98], "structure_before_relaxing_A": {"symbols": ["O", "O", "O", "O", "O", "O", "O", "O", "O", "O", "O", "O", "O", "O", "O", "O", "O", "O", "O", "O", "O", "O", "O", "O", "O", "O", "O", "O", "O", "O", "In", "In", "In", "Al", "Al", "Al", "In", "In", "Al", "Al", "Ga", "Ga", "Ga", "Ga", "Ga", "Ga", "Ga", "Ga", "Ga", "Ga", "O", "O", "O", "O", "O", "O", "O", "O", "O", "O", "O", "O", "O", "O", "O", "O", "O", "O", "O", "O", "O", "O", "O", "O", "O", "O", "O", "O", "O", "O", "In", "In", "Ga", "Ga", "In", "In", "In", "Ga", "Ga", "Ga", "Ga", "Ga", "Ga", "Ga", "Ga", "Ga", "Ga", "Ga", "Ga", "Ga"], "cell": [[12.618, 0.0, 0.0], [0.0, 3.133, 0.0], [6.016568, 0.0, 28.71779]], "positions": [[1.742535, 0.0, 0.606619], [13.038038, 0.0, 6.314418], [11.715541, 0.0, 12.022217], [8.310166, 1.5665, 0.570513], [6.987669, 1.5665, 6.278312], [5.665172, 1.5665, 11.986111], [5.786159, 0.0, 1.473125], [4.463662, 0.0, 7.180924], [3.141165, 0.0, 12.888723], [12.251073, 1.5665, 1.455554], [10.928576, 1.5665, 7.163353], [9.606079, 1.5665, 12.871152], [10.013719, 0.0, 2.60693], [8.691222, 0.0, 8.314729], [7.368725, 0.0, 14.022528], [3.362652, 1.5665, 2.295277], [2.040155, 1.5665, 8.003076], [13.335658, 1.5665, 13.710875], [1.281784, 0.0, 3.100869], [12.577287, 0.0, 8.808668], [7.932851, 1.5665, 3.412522], [6.610354, 1.5665, 9.120321], [5.509344, 0.0, 4.234673], [4.186847, 0.0, 9.942472], [11.66243, 1.5665, 4.252244], [10.339933, 1.5665, 9.960043], [9.552968, 0.0, 5.101179], [8.230471, 0.0, 10.808978], [2.985337, 1.5665, 5.137285], [14.28084, 1.5665, 10.845084], [7.938796, 0.0, 1.8866], [6.616299, 0.0, 7.594399], [5.293802, 0.0, 13.302198], [1.466924, 1.5665, 1.700008], [12.762427, 1.5665, 7.407807], [11.43993, 1.5665, 13.115606], [3.356708, 0.0, 3.821198], [2.034211, 0.0, 9.528997], [9.828579, 1.5665, 4.007791], [8.506082, 1.5665, 9.71559], [11.2857, 0.0, 1.208051], [9.963203, 0.0, 6.91585], [8.640706, 0.0, 12.623649], [4.836233, 1.5665, 1.153639], [3.513736, 1.5665, 6.861438], [14.809239, 1.5665, 12.569237], [12.627803, 0.0, 4.499747], [11.305306, 0.0, 10.207546], [6.45927, 1.5665, 4.55416], [5.136773, 1.5665, 10.261959], [10.455266, 0.0, 17.747117], [9.13719, 0.0, 23.526434], [4.348521, 1.5665, 17.723964], [15.648445, 1.5665, 23.503281], [14.441943, 0.0, 18.631795], [13.123867, 0.0, 24.411112], [8.23606, 1.5665, 18.620978], [6.917984, 1.5665, 24.400295], [6.024563, 0.0, 19.769246], [17.324487, 0.0, 25.548563], [12.09148, 1.5665, 19.534117], [10.773404, 1.5665, 25.313434], [11.280876, 0.0, 14.549066], [9.9628, 0.0, 20.328383], [8.644724, 0.0, 26.1077], [5.213959, 1.5665, 14.784194], [16.513883, 1.5665, 20.563511], [15.195807, 1.5665, 26.342828], [15.481495, 0.0, 15.686517], [14.163419, 0.0, 21.465834], [12.845343, 0.0, 27.245151], [9.069379, 1.5665, 15.697333], [7.751303, 1.5665, 21.47665], [6.433227, 1.5665, 27.255967], [6.850173, 0.0, 16.571195], [5.532097, 0.0, 22.350512], [16.832021, 0.0, 28.129829], [12.956918, 1.5665, 16.594348], [11.638842, 1.5665, 22.373665], [10.320766, 1.5665, 28.152982], [16.569116, 0.0, 19.044682], [15.25104, 0.0, 24.823999], [10.142954, 1.5665, 18.89277], [8.824878, 1.5665, 24.672087], [13.354322, 0.0, 15.27363], [12.036246, 0.0, 21.052947], [10.71817, 0.0, 26.832264], [7.162485, 1.5665, 15.425541], [5.844409, 1.5665, 21.204858], [17.144333, 1.5665, 26.984175], [7.285377, 0.0, 18.375598], [5.967301, 0.0, 24.154915], [13.496665, 1.5665, 18.31909], [12.178589, 1.5665, 24.098407], [10.020061, 0.0, 15.942714], [8.701985, 0.0, 21.722031], [7.383909, 0.0, 27.501348], [3.808773, 1.5665, 15.999222], [15.108697, 1.5665, 21.778539], [13.790621, 1.5665, 27.557856]]}, "structure_after_relaxing_A": {"symbols": ["O", "O", "O", "O", "O", "O", "O", "O", "O", "O", "O", "O", "O", "O", "O", "O", "O", "O", "O", "O", "O", "O", "O", "O", "O", "O", "O", "O", "O", "O", "In", "In", "In", "Al", "Al", "Al", "In", "In", "Al", "Al", "Ga", "Ga", "Ga", "Ga", "Ga", "Ga", "Ga", "Ga", "Ga", "Ga", "O", "O", "O", "O", "O", "O", "O", "O", "O", "O", "O", "O", "O", "O", "O", "O", "O", "O", "O", "O", "O", "O", "O", "O", "O", "O", "O", "O", "O", "O", "In", "In", "Ga", "Ga", "In", "In", "In", "Ga", "Ga", "Ga", "Ga", "Ga", "Ga", "Ga", "Ga", "Ga", "Ga", "Ga", "Ga", "Ga"], "cell": [[12.618, 0.0, 0.0], [0.0, 3.133, 0.0], [6.016568, 0.0, 28.71779]], "positions": [[1.753588, -0.0, 0.619571], [13.038038, 0.0, 6.314418], [11.719229, 0.0, 12.025605], [8.301147, 1.5665, 0.55497], [6.987669, 1.5665, 6.278312], [5.659735, 1.5665, 11.984008], [5.780112, -0.0, 1.468662], [4.463662, 0.0, 7.180924], [3.119984, -0.0, 12.892242], [12.257018, 1.5665, 1.452363], [10.928576, 1.5665, 7.163353], [9.613211, 1.5665, 12.8806], [10.009446, -0.0, 2.609747], [8.691222, 0.0, 8.314729], [7.359015, 0.0, 13.994066], [3.366026, 1.5665, 2.298431], [2.040155, 1.5665, 8.003076], [13.332977, 1.5665, 13.73084], [1.282918, -0.0, 3.103965], [12.577287, 0.0, 8.808668], [7.930436, 1.5665, 3.406178], [6.610354, 1.5665, 9.120321], [5.510279, -0.0, 4.235986], [4.186847, 0.0, 9.942472], [11.66099, 1.5665, 4.248679], [10.339933, 1.5665, 9.960043], [9.552968, 0.0, 5.101179], [8.234579, 0.0, 10.807768], [2.985337, 1.5665, 5.137285], [14.273271, 1.5665, 10.84467], [7.935079, 0.0, 1.873337], [6.616299, 0.0, 7.594399], [5.268578, -0.0, 13.29637], [1.474037, 1.5665, 1.707699], [12.762427, 1.5665, 7.407807], [11.450948, 1.5665, 13.123317], [3.361366, 0.0, 3.822214], [2.034211, 0.0, 9.528997], [9.823805, 1.5665, 4.007765], [8.506082, 1.5665, 9.71559], [11.289319, -0.0, 1.226434], [9.963203, 0.0, 6.91585], [8.651723, 0.0, 12.617547], [4.830909, 1.5665, 1.141913], [3.513736, 1.5665, 6.861438], [14.792874, 1.5665, 12.573944], [12.627803, 0.0, 4.499747], [11.307243, 0.0, 10.209319], [6.45927, 1.5665, 4.55416], [5.135862, 1.5665, 10.261158], [10.461293, 0.0, 17.746639], [9.13719, 0.0, 23.526434], [4.34157, 1.5665, 17.723676], [15.648445, 1.5665, 23.503281], [14.441943, 0.0, 18.631795], [13.125225, -0.0, 24.412746], [8.23606, 1.5665, 18.620978], [6.916478, 1.5665, 24.395974], [6.024563, 0.0, 19.769246], [17.325966, -0.0, 25.551456], [12.09148, 1.5665, 19.534117], [10.77134, 1.5665, 25.307659], [11.270073, 0.0, 14.520487], [9.9628, 0.0, 20.328383], [8.640179, -0.0, 26.110381], [5.210343, 1.5665, 14.80487], [16.513883, 1.5665, 20.563511], [15.199378, 1.5665, 26.345715], [15.459745, -0.0, 15.688132], [14.163419, 0.0, 21.465834], [12.838771, -0.0, 27.240151], [9.07766, 1.5665, 15.708282], [7.751303, 1.5665, 21.47665], [6.440548, 1.5665, 27.251525], [6.853055, 0.0, 16.573623], [5.532097, 0.0, 22.350512], [16.844807, 0.0, 28.142442], [12.950685, 1.5665, 16.591276], [11.638842, 1.5665, 22.373665], [10.310348, 1.5665, 28.137742], [16.569116, 0.0, 19.044682], [15.255825, 0.0, 24.825065], [10.142954, 1.5665, 18.89277], [8.819151, 1.5665, 24.672609], [13.329718, -0.0, 15.266783], [12.036246, 0.0, 21.052947], [10.713697, 0.0, 26.819465], [7.175308, 1.5665, 15.432688], [5.844409, 1.5665, 21.204858], [17.152866, 1.5665, 26.991982], [7.286834, 0.0, 18.376949], [5.967301, 0.0, 24.154915], [13.49506, 1.5665, 18.317642], [12.178589, 1.5665, 24.098407], [10.032188, 0.0, 15.93743], [8.701985, 0.0, 21.722031], [7.388065, -0.0, 27.52043], [3.79155, 1.5665, 16.004411], [15.108697, 1.5665, 21.778539], [13.784956, 1.5665, 27.546101]]}}, "run_times": ["r²SCAN relaxation of a strained layer in the DFT code, 2 runs (20 atoms): 33 to 103 s each on 16 vCPUs (AMD EPYC, Intel Xeon).", "r²SCAN bands and permittivity of a strained layer in the DFT code, 2 runs (20 atoms): 67 to 84 s each on 16 vCPUs (AMD EPYC).", "r²SCAN, HSE06, dielectric-dependent hybrid and spin–orbit levels of a strained layer in the DFT code, 2 runs (20 atoms): 65 to 119 s each on 16 vCPUs (AMD EPYC, Intel Xeon).", "r²SCAN relaxation of the superlattice (100 atoms): 134 s on 16 vCPUs (Intel Xeon)."]}